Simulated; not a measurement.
{"formula": "La2MgNi2", "space_group": "P4/mbm", "property": "core-level shift in X-ray photoemission", "of": {"line": "Mg 2p", "reference": "magnesium, in space group 194"}, "method": {"name": "r²SCAN without spin–orbit coupling, with a core electron lifted to the Fermi level on one atom in a supercell of 40 atoms, and the valence electrons relaxed (ΔSCF). Our own script subtracts the reference crystal's result", "program": "VASP 6.6.1", "known_error": "In our tests on 43 lines of metals it missed the measured shifts by 0.3 eV on average, and Pd's and Pt's in intermetallics were about 0.6 too high."}, "notes": ["A positive shift is a higher binding energy than the reference's. The initial-state part is from the level's depth in the ground state, and the screening part is positive where the hole is screened less well than in the reference. Satellites, vibrations and surfaces are left out.", "The level's depth is from the crystal's own cell, and the screening part from two runs of the supercell with the same settings, with the hole and without. There the hole's atom is a species of its own, and the others may have softer PAW files.", "The reference was calculated at its measured structure."], "caution": "The crystal's structure or ground state is in some doubt; see the notes after the results.", "values": {"binding_energy_from_the_fermi_level_eV": 48.79, "binding_energy_shift_eV": -0.71, "initial_state_part_eV": -0.7, "screening_part_eV": -0.01, "counted_from": "the Fermi level", "reference_counted_from": "the Fermi level"}, "structure": {"cell": {"a": 7.632, "c": 3.889}, "sites": [["La", "4g", 0.1731, 0.6731, 0], ["Mg", "2b", 0, 0, 0.5], ["Ni", "4h", 0.3805, 0.8805, 0.5]], "relaxed_in": "r²SCAN", "starting_structure": "a calculated one from the Materials Project"}, "ground_state": {"method": "r²SCAN", "program": "our DFT code", "energy_above_hull_meV_per_atom": 0, "magnetic_order": "none"}, "notes_on_the_results": {"notes": ["The remaining notes are on the crystal's structure and ground state.", "Learned potentials relaxed some other structures of this formula and put them higher, and DFT didn't calculate them, so one may still be lower."]}, "run_times": {"this_property": ["VASP, r²SCAN ground state with its core levels, 2 runs: 19 s (2 atoms, 5,733 k-points) and 6.3 min (10 atoms, 400 k-points) on 16 vCPUs (AMD EPYC).", "VASP, r²SCAN ΔSCF core-level binding energy from a ground state and a core-hole run, 2 runs: 2.1 min (36 atoms, 48 k-points) and 6.9 min (40 atoms, 3×3×3 k-mesh) on 16 vCPUs (AMD EPYC).", "Together these used 4.2 vCPU-hours.", "Its runs, timed or not, include those on its reference."]}}